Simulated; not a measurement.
{"formula": "Ca2Mn2N3", "space_group": "C2/m", "property": "band gap", "method": {"name": "HSE06, without phonons or spin–orbit coupling", "program": "dft", "known_error": "In our tests HSE06 left no gap in two magnets that are measured to have one of about 1 eV or more."}, "notes": ["The calculation keeps the crystal's symmetry, so it could miss a gap that needs orbitals or charges to order, or atoms to pair.", "The remaining notes are on the crystal's structure and ground state.", "r²SCAN can give a metal moments that are too large, or that the real one lacks, and can choose the wrong order."], "caution": "The crystal's structure or ground state is in some doubt; see the notes after the results.", "values": {"band_gap_eV": 0.0}, "structure": {"cell": {"a": 10.729, "b": 3.254, "c": 5.572, "beta": 106.84}, "sites": [["Ca", "4i", 0.3859, 0, 0.6851], ["Mn", "4i", 0.1511, 0, 0.8863], ["N", "2a", 0, 0, 0], ["N", "4i", 0.2837, 0, 0.2407]], "relaxed_in": "r²SCAN", "starting_structure": "a calculated one, made by putting other elements into a structure from the Materials Project or the Crystallography Open Database and relaxing it with the learned potential PET-OMat"}, "ground_state": {"method": "r²SCAN", "program": "dft", "energy_above_hull_meV_per_atom": 10, "band_gap_eV": 0.0, "magnetic_order": "antiferromagnetic"}, "notes_on_the_results": {"notes": ["The remaining notes are on the crystal's structure and ground state.", "Without a U, r²SCAN may turn an insulating nitride with moments into a metal: in our tests HSE06 opened a gap of over 0.3 eV in 12 of 40 such metals."]}, "run_times": {"this_property": ["HSE06 single point with band energies (7 atoms, 196 k-points, bands at 8 k-points, spin-polarised): 42 s on 16 vCPUs (AMD EPYC).", "PBEsol+U single point, 2 runs (7 atoms, 36 k-points, spin-polarised): 7 s each on 4 vCPUs (AMD EPYC).", "PBEsol+U search for the lowest filling of the orbitals (7 atoms, 36 k-points, spin-polarised, light settings): 5 s on 4 vCPUs (AMD EPYC).", "HSE06 single point (7 atoms, 196 k-points, spin-polarised): 31 s on 16 vCPUs (AMD EPYC).", "Together these used 21 vCPU-minutes."]}}